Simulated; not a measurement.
{"material": "amorphous La₈₁Ti₁₉ oxide", "family": "amorphous high-κ oxides", "design": {"base": "La", "second": "Ti", "second_percent": 19, "third": null, "third_percent": 0, "fourth": null, "fourth_percent": 0, "nitrogen": 0}, "nominal_atomic_percent": {"La": 31.21, "O": 61.46, "Ti": 7.32}, "method": "One cell of this glass, which learned potentials quenched from the melt and DFT then relaxed. One cell's values scatter about the glass's. Springs kept the hot anions from pairing. So fast a quench leaves more disorder than a real glass has, and the composition may really crystallise or unmix. VASP then calculated the cells in r²SCAN+rVV10 at one k-point, without spin. A cell counts as relaxed if no force is over 0.15 eV/Å. A learned potential proposes how the ions follow a strain or a field, and directions in which it slides are pinned. That can leave one cell's modulus a fifth too high. The moduli are Voigt's averages, an upper bound. Neighbours are counted within 1.32 times the cation's usual distance to its three nearest anions, and their means are over the cations. The mean bond length averages each kind of bond's median. The formation energy is from the elements' crystals and molecules, whose runs had their own cutoff and k-meshes, with no correction. The electrons' responses are plain r²SCAN's. The spectrum is of independent electrons on a finer mesh, with the empty bands raised by HSE06's shift. Tauc's line is fitted where α is 30,000 to 200,000 per cm, and no gap is given where it ends well below the cells' lowest transitions. The index is at 633 nm, from ε∞ in a finite field, with that spectrum's dispersion.", "check_against_measurements": {"summary": "Against measurements on dense films and bulk glasses of oxides and oxynitrides, this method's mean error, and its root-mean-square error in a change, were: density 1% low and 5% (45 cases); Young's modulus 18% low and 21% (29 cases); index 1% high and 3% (34 cases); dielectric constant κ 3% low and 37% (76 cases); Tauc gap 13% low and 23% (31 cases, and 1 with no value). Over amorphous materials of all sorts, they were 1% high and 2% for 50 bond lengths, and 1% high and 13% for 53 coordination numbers. No formation energy or thermal conductivity was compared.", "properties": {"density": {"bar": "met", "least_change_taken_as_resolved": "12%"}, "Young's modulus": {"bar": "missed, with an error in a change of 21% (23% among films), against a bar of 11% and 64% for predicting no change", "least_change_taken_as_resolved": "26%"}, "refractive index": {"bar": "missed, with an error in a change of 4.1% among films, against a bar of 3.5% and 19% for predicting no change", "least_change_taken_as_resolved": "7%"}, "dielectric constant κ": {"bar": "missed, with an error in a change of 37% (45% among films), against a bar of 15% and 90% for predicting no change", "least_change_taken_as_resolved": "57%"}, "Tauc gap": {"bar": "missed, with an error in a change of 23%, against a bar of 9% and 39% for predicting no change", "least_change_taken_as_resolved": "26%"}, "mean bond length": {"bar": "missed, with an error in a change of 2.7% among films, against a bar of 2% and 22% for predicting no change", "least_change_taken_as_resolved": "4%"}, "mean coordination number": {"bar": "missed, with an error in a change of 13% (15% among films), against a bar of 10% and 69% for predicting no change", "least_change_taken_as_resolved": "17%"}}}, "known_limit": "In the comparison with measurements, five of nine films with much La or Zr had a calculated κ of 1.6 to 1.8 times the measured one, though two of LaLuO₃ had a third too little. So a rise in κ that comes from adding either may not be real.", "atoms_in_the_cell": {"La": 32, "O": 64, "Ti": 8}, "density_g_per_cm3": 6.014, "youngs_modulus_gpa": 87.304, "mean_coordination": 6.55, "mean_bond_length_angstrom": 2.395, "formation_energy_ev_per_atom": -3.659, "bulk_modulus_gpa": 73.743, "shear_modulus_gpa": 33.509, "failures": [], "structure_from_the_learned_potential": {"cubic_cell_side_angstrom": 11.761, "positions_angstrom": {"La": [[2.958, 7.859, 4.624], [3.166, 9.467, 1.62], [0.194, 6.936, 7.811], [0.483, 10.627, 4.98], [2.56, 1.197, 6.606], [3.886, 4.684, 2.653], [8.557, 1.358, 10.833], [11.524, 3.515, 2.415], [8.812, 11.758, 3.493], [6.325, 8.342, 3.302], [8.267, 9.611, 0.564], [8.022, 8.309, 8.875], [11.44, 3.199, 10.024], [1.49, 4.709, 5.335], [5.089, 10.247, 6.011], [8.738, 4.855, 4.66], [11.234, 11.181, 8.722], [11.716, 11.125, 0.858], [5.367, 10.614, 10.079], [5.384, 6.997, 0.139], [8.624, 5.574, 0.541], [8.291, 4.838, 8.735], [9.186, 8.259, 5.512], [5.443, 0.254, 1.697], [10.522, 2.445, 6.716], [1.691, 5.598, 0.057], [5.632, 5.492, 6.014], [5.503, 3.529, 11.014], [2.571, 1.013, 10.559], [11.674, 7.477, 2.792], [4.382, 7.217, 8.53], [5.964, 2.212, 7.59]], "O": [[0.398, 9.518, 7.195], [6.254, 3.913, 3.958], [0.158, 0.632, 6.551], [2.424, 5.582, 7.629], [2.095, 8.243, 8.664], [1.93, 11.49, 8.524], [5.967, 8.367, 9.99], [4.163, 9.78, 8.171], [7.728, 10.88, 10.473], [10.936, 3.841, 4.824], [9.514, 0.004, 1.077], [7.486, 10.088, 5.453], [9.248, 7.638, 10.771], [0.266, 1.049, 2.66], [7.349, 7.534, 1.367], [0.585, 3.531, 0.392], [6.752, 6.644, 7.906], [1.289, 8.149, 0.578], [6.857, 1.521, 3.384], [4.743, 4.515, 8.546], [9.618, 7.149, 7.509], [8.798, 0.877, 5.881], [4.525, 9.767, 3.67], [3.283, 7.4, 10.787], [1.912, 3.11, 3.41], [7.291, 6.768, 4.848], [6.604, 11.521, 7.784], [3.917, 4.933, 0.35], [10.022, 1.468, 8.875], [2.332, 0.389, 4.394], [1.389, 5.593, 2.526], [0.225, 0.744, 10.767], [2.676, 10.179, 10.945], [10.627, 4.408, 8.142], [9.224, 10.116, 7.621], [8.858, 3.759, 2.449], [5.316, 9.878, 0.624], [4.243, 2.056, 2.959], [6.94, 2.061, 0.796], [9.882, 6.68, 3.969], [6.914, 5.479, 10.696], [6.334, 4.543, 1.429], [10.526, 9.005, 1.08], [3.574, 5.627, 4.702], [10.906, 6.313, 0.778], [3.755, 1.993, 8.507], [4.783, 0.961, 11.232], [2.647, 0.235, 1.43], [10.187, 9.944, 4.164], [4.462, 3.202, 5.807], [2.681, 10.066, 6.004], [0.866, 6.959, 5.399], [4.352, 7.275, 2.352], [1.439, 9.266, 3.245], [7.306, 10.451, 2.518], [4.698, 7.802, 6.152], [7.58, 3.945, 6.689], [2.184, 3.731, 9.965], [1.556, 3.123, 7.167], [0.388, 6.855, 10.2], [11.709, 9.443, 10.422], [5.221, 0.793, 5.573], [9.403, 3.773, 10.909], [7.108, 2.702, 9.494]], "Ti": [[2.951, 3.942, 8.36], [5.301, 2.237, 4.437], [8.088, 11.23, 6.775], [7.13, 3.168, 2.301], [2.264, 9.85, 7.757], [2.127, 1.299, 2.924], [10.982, 7.835, 11.389], [1.839, 8.612, 10.571]]}}, "structure_relaxed_by_dft": {"cubic_cell_side_angstrom": 11.735, "positions_angstrom": {"La": [[2.938, 7.851, 4.613], [3.158, 9.44, 1.589], [0.2, 6.923, 7.791], [0.485, 10.614, 4.967], [2.568, 1.209, 6.591], [3.873, 4.668, 2.649], [8.569, 1.353, 10.828], [11.483, 3.515, 2.396], [8.827, 0.004, 3.456], [6.301, 8.327, 3.295], [8.235, 9.581, 0.547], [8.012, 8.309, 8.843], [11.435, 3.218, 9.991], [1.481, 4.698, 5.321], [5.073, 10.244, 5.978], [8.716, 4.834, 4.661], [11.208, 11.155, 8.702], [11.703, 11.077, 0.867], [5.367, 10.623, 10.046], [5.379, 6.98, 0.133], [8.599, 5.542, 0.59], [8.279, 4.845, 8.732], [9.163, 8.225, 5.484], [5.426, 0.221, 1.738], [10.504, 2.435, 6.696], [1.702, 5.584, 0.052], [5.604, 5.496, 6.011], [5.487, 3.497, 10.99], [2.553, 1.029, 10.566], [11.636, 7.472, 2.774], [4.381, 7.226, 8.517], [5.972, 2.211, 7.567]], "O": [[0.405, 9.498, 7.189], [6.246, 3.883, 3.983], [0.161, 0.633, 6.532], [2.446, 5.594, 7.598], [2.1, 8.223, 8.646], [1.932, 11.487, 8.512], [5.968, 8.369, 9.959], [4.165, 9.769, 8.151], [7.728, 10.868, 10.436], [10.911, 3.829, 4.794], [9.494, 11.727, 1.057], [7.468, 10.047, 5.451], [9.221, 7.594, 10.733], [0.22, 1.01, 2.706], [7.34, 7.499, 1.381], [0.631, 3.484, 0.396], [6.734, 6.65, 7.88], [1.275, 8.131, 0.577], [6.828, 1.489, 3.409], [4.762, 4.518, 8.525], [9.598, 7.132, 7.483], [8.778, 0.884, 5.848], [4.52, 9.808, 3.625], [3.282, 7.399, 10.782], [1.887, 3.096, 3.429], [7.268, 6.747, 4.834], [6.593, 11.487, 7.758], [3.923, 4.924, 0.347], [10.01, 1.494, 8.842], [2.326, 0.391, 4.385], [1.395, 5.579, 2.52], [0.202, 0.723, 10.749], [2.65, 10.166, 10.915], [10.614, 4.416, 8.118], [9.221, 10.1, 7.594], [8.841, 3.71, 2.462], [5.328, 9.836, 0.616], [4.217, 2.05, 2.946], [6.942, 2.019, 0.811], [9.838, 6.646, 3.915], [6.905, 5.462, 10.691], [6.318, 4.513, 1.455], [10.493, 8.967, 1.056], [3.558, 5.628, 4.679], [10.887, 6.263, 0.773], [3.774, 2.001, 8.504], [4.752, 0.952, 11.24], [2.584, 0.234, 1.418], [10.168, 9.896, 4.132], [4.393, 3.207, 5.797], [2.668, 10.072, 5.993], [0.841, 6.968, 5.376], [4.323, 7.274, 2.341], [1.428, 9.261, 3.215], [7.308, 10.42, 2.521], [4.697, 7.809, 6.106], [7.577, 3.931, 6.69], [2.199, 3.756, 9.937], [1.554, 3.134, 7.16], [0.39, 6.811, 10.164], [11.671, 9.398, 10.372], [5.17, 0.809, 5.596], [9.411, 3.768, 10.912], [7.095, 2.679, 9.486]], "Ti": [[2.97, 3.949, 8.332], [5.263, 2.244, 4.436], [8.078, 11.207, 6.749], [7.113, 3.125, 2.31], [2.261, 9.845, 7.752], [2.084, 1.297, 2.919], [10.943, 7.781, 11.353], [1.815, 8.595, 10.544]]}}, "run_times": ["melt and quench on the learned potential PET-MAD-S 1.6 (with VASP's single points, to correct its pressure), 6 runs (101 to 104 atoms): 5,609 to 8,663 s each on 4 vCPUs (AMD EPYC, Intel Xeon).", "r²SCAN+rVV10 relaxation in VASP, 6 runs (101 to 104 atoms): 966 to 4,099 s each on 16 vCPUs (AMD EPYC, Intel Xeon).", "r²SCAN response to a field in VASP, 4 runs (101 to 104 atoms): 4,170 to 6,580 s each on 16 vCPUs (AMD EPYC).", "r²SCAN+rVV10 force constants in VASP, 4 runs (101 to 104 atoms): 2,135 to 3,058 s each on 16 vCPUs (AMD EPYC).", "r²SCAN+rVV10 elastic constants in VASP, 6 runs (101 to 104 atoms): 2,058 to 6,061 s each on 16 vCPUs (AMD EPYC, Intel Xeon).", "HSE06 levels in VASP, 4 runs (101 to 104 atoms): 477 to 770 s each on 16 vCPUs (AMD EPYC, Intel Xeon).", "r²SCAN optical spectrum in VASP, 4 runs (101 to 104 atoms): 1,287 to 2,253 s each on 16 vCPUs (AMD EPYC, Intel Xeon).", "r²SCAN response to a field in VASP (again, by damped steps, as the Born charges had missed their sum rule) (104 atoms): 5,943 s on 16 vCPUs (AMD EPYC)."]}